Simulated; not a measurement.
{"material": "Si₀.₀₉₃₇₅Ge₀.₉₀₆₂₅/ZnS₀.₅Se₀.₁₂₅Te₀.₃₇₅ on Ge(110)", "family": "junctions between semiconductors of different families", "design": {"substrate": "Ge", "face": "110", "first": "Si0.09375Ge0.90625", "second": "ZnS0.5Se0.125Te0.375"}, "junction": "Si₀.₀₉₃₇₅Ge₀.₉₀₆₂₅/ZnS₀.₅Se₀.₁₂₅Te₀.₃₇₅ on Ge(110)", "substrate": "Ge", "face": "110", "method": "VASP. Each layer is strained to the substrate's lattice and relaxed in r²SCAN+rVV10. Its band edges are HSE06's, plus the shift that spin–orbit coupling gives the valence edge in r²SCAN. A superlattice of the two, relaxed in r²SCAN, lines them up. An alloy's conduction edge is the centre of its lowest unfolded valley. Its valence edge comes from the centre of its cell's three top levels, split again by the standard three-band formula, with its parents' calculated splitting under this strain and the cell's own strength of spin–orbit coupling.", "check_against_measurements": {"summary": "Against 14 measured junctions between families, the barrier for holes missed by 0.38 eV on average and by up to 0.75. Ten have germanium or its tin alloy as one side, six of them from one laboratory, and all ten steps came out too large in size. Only two join a III–V to a II–VI, and both came out about 0.2 eV too small. The other two, with silicon and copper chloride, came out 0.6 eV too small, and silicon-rich layers were left out of these rules after that was seen. Ten were measured on (001), where the offset depends on the interface's make-up, and all were calculated on (110). Barriers for electrons missed by 0.34 on average, their changes were no better than predicting none, and the gaps weren't scored.", "properties": {"barrier for holes": {"bar": "missed, with values 0.38 eV off on average against a bar of 0.34, though its error in a change is 0.17 where predicting no change has 0.49", "least_change_taken_as_resolved": "0.65 eV"}}, "failed": {"barrier for electrons": "an error in a change of 0.34 eV, against a bar of 0.17 and 0.33 for predicting no change"}}, "limits": "The atoms are at rest and the interfaces abrupt. Each layer is taken as coherent and uniform, whether or not it could be grown so. This method's gaps are mostly too small, by up to about 0.3 eV in cubic III–V compounds, 0.5 in cubic II–VI ones and 0.9 in ZnO, so it can close a narrow gap that is really open. Real interfaces between families mix and dope each other, which is left out. Against the centre of the top levels in cells of 256 atoms, in r²SCAN without spin–orbit coupling, an alloy's valence edge was mostly within 0.04 eV, but up to 0.12 too low in alloys of very unlike anions, whose highest, partly localised level lay up to 0.18 above it. The small cell also mixes the valleys, so the conduction edge can lie 0.3 eV above the cell's lowest level, and is then uncertain by about 0.1.", "definition": "A barrier is the step in energy that a carrier meets in passing from the first layer into the second, as the mean of the superlattice's two interfaces. For electrons it is the second layer's conduction edge less the first's, and for holes the first layer's valence edge less the second's.", "barriers_eV": {"HSE06": {"electrons": 0.275, "holes": 1.227}, "HSE06 with spin–orbit coupling": {"electrons": 0.275, "holes": 1.14}}, "alignment_as_calculated": "of type I, with both carriers in the first layer, though its smaller barrier is near enough to zero for the method's error to change the type", "first_layer": {"material": "Si0.09375Ge0.90625", "cell": "one special quasirandom structure of 32 atoms", "unstrained_a_by_Vegards_law_A": 5.63, "mean_strain_in_plane_percent": 0.36, "strain_along_growth_axis_percent": -0.21, "mean_tensile_stress_in_plane_GPa": 0.7, "mean_bond_lengths_A": {"Ge–Ge": 2.449, "Si–Ge": 2.413, "Si–Si": 2.373}, "band_gap_eV": {"HSE06": 0.825, "HSE06 with spin–orbit coupling": 0.749}, "HSE06_valleys_above_conduction_edge_eV": {"L": [0.02, 0.0, 0.06, 0.07], "Δ": [0.18, 0.18, 0.19], "Γ": [0.26], "X": [0.32, 0.34, 0.31]}, "splitting_of_top_two_valence_bands_from_its_parents_under_this_strain_eV": 0.029, "small_cells_own_highest_level_above_the_valence_edge_eV": 0.006, "structure_before_relaxing": {"cell_A": [[7.99, 0.0, 0.0], [0.0, 11.3, 0.0], [0.0, 0.0, 7.945]], "symbols": ["Si", "Si", "Ge", "Ge", "Ge", "Ge", "Si", "Ge", "Ge", "Ge", "Ge", "Ge", "Ge", "Ge", "Ge", "Ge", "Ge", "Ge", "Ge", "Ge", "Ge", "Ge", "Ge", "Ge", "Ge", "Ge", "Ge", "Ge", "Ge", "Ge", "Ge", "Ge"], "positions_A": [[0.0, 0.0, 0.993], [0.0, 1.412, 2.979], [1.998, 2.825, 2.979], [1.998, 4.238, 0.993], [0.0, 0.0, 4.966], [0.0, 1.412, 6.952], [1.998, 2.825, 6.952], [1.998, 4.238, 4.966], [0.0, 5.65, 0.993], [0.0, 7.062, 2.979], [1.998, 8.475, 2.979], [1.998, 9.888, 0.993], [0.0, 5.65, 4.966], [0.0, 7.062, 6.952], [1.998, 8.475, 6.952], [1.998, 9.888, 4.966], [3.995, 0.0, 0.993], [3.995, 1.412, 2.979], [5.993, 2.825, 2.979], [5.993, 4.238, 0.993], [3.995, 0.0, 4.966], [3.995, 1.412, 6.952], [5.993, 2.825, 6.952], [5.993, 4.238, 4.966], [3.995, 5.65, 0.993], [3.995, 7.062, 2.979], [5.993, 8.475, 2.979], [5.993, 9.888, 0.993], [3.995, 5.65, 4.966], [3.995, 7.062, 6.952], [5.993, 8.475, 6.952], [5.993, 9.888, 4.966]]}, "structure_after_relaxing": {"cell_A": [[7.99, 0.0, 0.0], [0.0, 11.3, 0.0], [0.0, 0.0, 7.946]], "symbols": ["Si", "Si", "Ge", "Ge", "Ge", "Ge", "Si", "Ge", "Ge", "Ge", "Ge", "Ge", "Ge", "Ge", "Ge", "Ge", "Ge", "Ge", "Ge", "Ge", "Ge", "Ge", "Ge", "Ge", "Ge", "Ge", "Ge", "Ge", "Ge", "Ge", "Ge", "Ge"], "positions_A": [[0.004, 0.025, 1.015], [0.001, 1.393, 2.954], [1.967, 2.795, 2.975], [1.994, 4.211, 0.97], [0.004, 0.026, 4.944], [0.027, 1.415, 6.98], [1.993, 2.818, 6.956], [1.989, 4.205, 4.988], [0.005, 5.642, 0.989], [0.005, 7.058, 2.98], [1.993, 8.479, 2.976], [1.966, 9.918, 0.998], [0.005, 5.641, 4.97], [-0.0, 7.065, 6.952], [1.988, 8.486, 6.957], [1.992, 9.895, 4.962], [3.99, 0.004, 0.99], [3.995, 1.415, 2.979], [6.024, 2.794, 2.975], [5.997, 4.234, 0.996], [3.99, 0.004, 4.97], [3.968, 1.437, 6.953], [5.997, 2.817, 6.956], [6.002, 4.227, 4.962], [3.991, 5.636, 0.993], [3.991, 7.064, 2.975], [5.997, 8.479, 2.976], [6.023, 9.924, 0.994], [3.991, 5.635, 4.966], [3.995, 7.071, 6.957], [6.002, 8.486, 6.957], [5.997, 9.902, 4.967]]}}, "second_layer": {"material": "ZnS0.5Se0.125Te0.375", "cell": "one special quasirandom structure of 32 atoms", "unstrained_a_by_Vegards_law_A": 5.674, "mean_strain_in_plane_percent": -0.42, "strain_along_growth_axis_percent": 0.38, "mean_tensile_stress_in_plane_GPa": -0.4, "mean_bond_lengths_A": {"Zn–S": 2.357, "Zn–Se": 2.47, "Zn–Te": 2.592}, "band_gap_eV": {"HSE06": 2.327, "HSE06 with spin–orbit coupling": 2.164}, "HSE06_valleys_above_conduction_edge_eV": {"Γ": [0.0], "L": [0.93, 0.93, 0.86, 0.87], "X": [0.99, 0.99, 0.91], "Δ": [1.09, 1.09, 0.99]}, "splitting_of_top_two_valence_bands_from_its_parents_under_this_strain_eV": 0.029, "small_cells_own_highest_level_above_the_valence_edge_eV": 0.158, "structure_before_relaxing": {"cell_A": [[7.99, 0.0, 0.0], [0.0, 11.3, 0.0], [0.0, 0.0, 8.045]], "symbols": ["Zn", "S", "Zn", "S", "Zn", "Se", "Zn", "Te", "Zn", "S", "Zn", "Te", "Zn", "S", "Zn", "Te", "Zn", "Te", "Zn", "S", "Zn", "Te", "Zn", "S", "Zn", "S", "Zn", "S", "Zn", "Se", "Zn", "Te"], "positions_A": [[0.0, 0.0, 1.006], [0.0, 1.412, 3.017], [1.998, 2.825, 3.017], [1.998, 4.238, 1.006], [0.0, 0.0, 5.028], [0.0, 1.412, 7.039], [1.998, 2.825, 7.039], [1.998, 4.238, 5.028], [0.0, 5.65, 1.006], [0.0, 7.062, 3.017], [1.998, 8.475, 3.017], [1.998, 9.888, 1.006], [0.0, 5.65, 5.028], [0.0, 7.062, 7.039], [1.998, 8.475, 7.039], [1.998, 9.888, 5.028], [3.995, 0.0, 1.006], [3.995, 1.412, 3.017], [5.993, 2.825, 3.017], [5.993, 4.238, 1.006], [3.995, 0.0, 5.028], [3.995, 1.412, 7.039], [5.993, 2.825, 7.039], [5.993, 4.238, 5.028], [3.995, 5.65, 1.006], [3.995, 7.062, 3.017], [5.993, 8.475, 3.017], [5.993, 9.888, 1.006], [3.995, 5.65, 5.028], [3.995, 7.062, 7.039], [5.993, 8.475, 7.039], [5.993, 9.888, 5.028]]}, "structure_after_relaxing": {"cell_A": [[7.99, 0.0, 0.0], [0.0, 11.3, 0.0], [0.0, 0.0, 8.055]], "symbols": ["Zn", "S", "Zn", "S", "Zn", "Se", "Zn", "Te", "Zn", "S", "Zn", "Te", "Zn", "S", "Zn", "Te", "Zn", "Te", "Zn", "S", "Zn", "Te", "Zn", "S", "Zn", "S", "Zn", "S", "Zn", "Se", "Zn", "Te"], "positions_A": [[-0.145, 0.065, 1.073], [-0.066, 1.51, 2.962], [1.829, 2.872, 2.845], [1.946, 4.347, 1.034], [-0.023, 0.24, 4.958], [-0.058, 1.501, 7.097], [1.901, 2.941, 7.234], [1.965, 4.317, 5.019], [-0.021, 5.651, 1.012], [-0.053, 6.966, 2.969], [1.99, 8.143, 3.009], [1.963, 9.803, 1.025], [-0.147, 5.814, 5.032], [-0.063, 6.957, 7.101], [1.911, 8.204, 7.056], [1.92, 9.786, 5.014], [4.197, -0.19, 1.009], [4.032, 1.502, 2.961], [6.134, 3.037, 3.019], [6.039, 4.321, 1.027], [3.973, 0.003, 5.036], [4.041, 1.501, 7.11], [6.079, 3.105, 7.048], [6.052, 4.332, 5.013], [4.013, 5.55, 1.069], [4.054, 6.962, 2.964], [6.01, 8.318, 2.862], [6.083, 9.783, 1.033], [4.167, 5.707, 4.963], [4.049, 6.966, 7.096], [6.075, 8.389, 7.215], [6.037, 9.796, 5.018]]}}, "superlattice_before_relaxing": {"cell_A": [[7.99, 0.0, 0.0], [0.0, 11.3, 0.0], [0.0, 0.0, 32.001]], "symbols": ["Si", "Si", "Ge", "Ge", "Ge", "Ge", "Si", "Ge", "Ge", "Ge", "Ge", "Ge", "Ge", "Ge", "Ge", "Ge", "Ge", "Ge", "Ge", "Ge", "Ge", "Ge", "Ge", "Ge", "Ge", "Ge", "Ge", "Ge", "Ge", "Ge", "Ge", "Ge", "Si", "Si", "Ge", "Ge", "Ge", "Ge", "Si", "Ge", "Ge", "Ge", "Ge", "Ge", "Ge", "Ge", "Ge", "Ge", "Ge", "Ge", "Ge", "Ge", "Ge", "Ge", "Ge", "Ge", "Ge", "Ge", "Ge", "Ge", "Ge", "Ge", "Ge", "Ge", "Zn", "S", "Zn", "S", "Zn", "Se", "Zn", "Te", "Zn", "S", "Zn", "Te", "Zn", "S", "Zn", "Te", "Zn", "Te", "Zn", "S", "Zn", "Te", "Zn", "S", "Zn", "S", "Zn", "S", "Zn", "Se", "Zn", "Te", "Zn", "S", "Zn", "S", "Zn", "Se", "Zn", "Te", "Zn", "S", "Zn", "Te", "Zn", "S", "Zn", "Te", "Zn", "Te", "Zn", "S", "Zn", "Te", "Zn", "S", "Zn", "S", "Zn", "S", "Zn", "Se", "Zn", "Te"], "positions_A": [[0.004, 0.025, 1.015], [0.001, 1.393, 2.954], [1.967, 2.795, 2.975], [1.994, 4.211, 0.97], [0.004, 0.026, 4.944], [0.027, 1.415, 6.98], [1.993, 2.818, 6.956], [1.989, 4.205, 4.988], [0.005, 5.642, 0.989], [0.005, 7.058, 2.98], [1.993, 8.479, 2.976], [1.966, 9.918, 0.998], [0.005, 5.641, 4.97], [7.99, 7.065, 6.952], [1.988, 8.486, 6.957], [1.992, 9.895, 4.962], [3.99, 0.004, 0.99], [3.995, 1.415, 2.979], [6.024, 2.794, 2.975], [5.997, 4.234, 0.996], [3.99, 0.004, 4.97], [3.968, 1.437, 6.953], [5.997, 2.817, 6.956], [6.002, 4.227, 4.962], [3.991, 5.636, 0.993], [3.991, 7.064, 2.975], [5.997, 8.479, 2.976], [6.023, 9.924, 0.994], [3.991, 5.635, 4.966], [3.995, 7.071, 6.957], [6.002, 8.486, 6.957], [5.997, 9.902, 4.967], [0.004, 0.025, 8.961], [0.001, 1.393, 10.9], [1.967, 2.795, 10.92], [1.994, 4.211, 8.916], [0.004, 0.026, 12.889], [0.027, 1.415, 14.925], [1.993, 2.818, 14.902], [1.989, 4.205, 12.934], [0.005, 5.642, 8.934], [0.005, 7.058, 10.925], [1.993, 8.479, 10.921], [1.966, 9.918, 8.944], [0.005, 5.641, 12.916], [7.99, 7.065, 14.898], [1.988, 8.486, 14.903], [1.992, 9.895, 12.908], [3.99, 0.004, 8.935], [3.995, 1.415, 10.925], [6.024, 2.794, 10.92], [5.997, 4.234, 8.942], [3.99, 0.004, 12.915], [3.968, 1.437, 14.899], [5.997, 2.817, 14.902], [6.002, 4.227, 12.907], [3.991, 5.636, 8.939], [3.991, 7.064, 10.921], [5.997, 8.479, 10.921], [6.023, 9.924, 8.939], [3.991, 5.635, 12.911], [3.995, 7.071, 14.902], [6.002, 8.486, 14.903], [5.997, 9.902, 12.912], [7.846, 0.065, 16.965], [7.925, 1.51, 18.853], [1.829, 2.872, 18.736], [1.946, 4.347, 16.926], [7.967, 0.24, 20.849], [7.933, 1.501, 22.988], [1.901, 2.941, 23.125], [1.965, 4.317, 20.91], [7.97, 5.651, 16.903], [7.937, 6.966, 18.86], [1.99, 8.143, 18.9], [1.963, 9.803, 16.916], [7.844, 5.814, 20.923], [7.927, 6.957, 22.992], [1.911, 8.204, 22.947], [1.92, 9.786, 20.905], [4.197, 11.11, 16.9], [4.032, 1.502, 18.852], [6.134, 3.037, 18.91], [6.039, 4.321, 16.919], [3.973, 0.003, 20.927], [4.041, 1.501, 23.001], [6.079, 3.105, 22.939], [6.052, 4.332, 20.904], [4.013, 5.55, 16.96], [4.054, 6.962, 18.855], [6.01, 8.318, 18.753], [6.083, 9.783, 16.924], [4.167, 5.707, 20.854], [4.049, 6.966, 22.987], [6.075, 8.389, 23.106], [6.037, 9.796, 20.909], [7.846, 0.065, 25.02], [7.925, 1.51, 26.908], [1.829, 2.872, 26.791], [1.946, 4.347, 24.981], [7.967, 0.24, 28.904], [7.933, 1.501, 31.043], [1.901, 2.941, 31.18], [1.965, 4.317, 28.965], [7.97, 5.651, 24.958], [7.937, 6.966, 26.915], [1.99, 8.143, 26.955], [1.963, 9.803, 24.971], [7.844, 5.814, 28.978], [7.927, 6.957, 31.047], [1.911, 8.204, 31.003], [1.92, 9.786, 28.96], [4.197, 11.11, 24.955], [4.032, 1.502, 26.907], [6.134, 3.037, 26.965], [6.039, 4.321, 24.974], [3.973, 0.003, 28.982], [4.041, 1.501, 31.056], [6.079, 3.105, 30.994], [6.052, 4.332, 28.959], [4.013, 5.55, 25.015], [4.054, 6.962, 26.91], [6.01, 8.318, 26.808], [6.083, 9.783, 24.979], [4.167, 5.707, 28.909], [4.049, 6.966, 31.042], [6.075, 8.389, 31.161], [6.037, 9.796, 28.964]]}, "superlattice_after_relaxing": {"cell_A": [[7.99, 0.0, 0.0], [0.0, 11.3, 0.0], [0.0, 0.0, 32.001]], "symbols": ["Si", "Si", "Ge", "Ge", "Ge", "Ge", "Si", "Ge", "Ge", "Ge", "Ge", "Ge", "Ge", "Ge", "Ge", "Ge", "Ge", "Ge", "Ge", "Ge", "Ge", "Ge", "Ge", "Ge", "Ge", "Ge", "Ge", "Ge", "Ge", "Ge", "Ge", "Ge", "Si", "Si", "Ge", "Ge", "Ge", "Ge", "Si", "Ge", "Ge", "Ge", "Ge", "Ge", "Ge", "Ge", "Ge", "Ge", "Ge", "Ge", "Ge", "Ge", "Ge", "Ge", "Ge", "Ge", "Ge", "Ge", "Ge", "Ge", "Ge", "Ge", "Ge", "Ge", "Zn", "S", "Zn", "S", "Zn", "Se", "Zn", "Te", "Zn", "S", "Zn", "Te", "Zn", "S", "Zn", "Te", "Zn", "Te", "Zn", "S", "Zn", "Te", "Zn", "S", "Zn", "S", "Zn", "S", "Zn", "Se", "Zn", "Te", "Zn", "S", "Zn", "S", "Zn", "Se", "Zn", "Te", "Zn", "S", "Zn", "Te", "Zn", "S", "Zn", "Te", "Zn", "Te", "Zn", "S", "Zn", "Te", "Zn", "S", "Zn", "S", "Zn", "S", "Zn", "Se", "Zn", "Te"], "positions_A": [[-0.009, 0.072, 1.081], [0.001, 1.548, 2.948], [1.96, 2.954, 3.021], [1.965, 4.315, 0.991], [0.003, 0.178, 4.952], [0.026, 1.57, 6.994], [1.992, 2.97, 7.018], [1.994, 4.336, 5.044], [-0.01, 5.734, 1.103], [0.003, 7.249, 3.023], [1.985, 8.661, 3.041], [1.929, 9.941, 0.976], [0.004, 5.763, 4.972], [7.986, 7.202, 6.953], [1.987, 8.623, 6.987], [1.997, 10.057, 5.02], [4.0, -0.054, 1.172], [3.989, 1.562, 3.001], [6.024, 2.942, 2.964], [6.017, 4.313, 0.931], [3.989, 0.173, 5.009], [3.967, 1.598, 6.987], [5.997, 2.973, 6.987], [5.994, 4.358, 4.969], [3.996, 5.667, 1.103], [3.987, 7.245, 2.986], [6.001, 8.649, 3.061], [6.059, 9.935, 0.996], [3.988, 5.777, 4.964], [3.998, 7.212, 6.964], [6.003, 8.631, 7.008], [5.99, 10.067, 5.037], [0.005, 0.172, 8.972], [0.007, 1.528, 10.915], [1.967, 2.933, 10.975], [1.99, 4.363, 8.974], [0.008, 0.202, 12.927], [0.021, 1.509, 15.018], [1.996, 2.894, 14.941], [1.996, 4.342, 12.998], [0.004, 5.796, 8.949], [0.01, 7.207, 10.941], [1.992, 8.639, 10.937], [1.962, 10.063, 8.959], [0.004, 5.775, 12.915], [7.987, 7.066, 14.969], [1.995, 8.429, 14.726], [2.0, 10.065, 12.917], [3.991, 0.14, 8.943], [3.991, 1.552, 10.918], [6.026, 2.918, 10.955], [6.0, 4.383, 8.983], [3.992, 0.195, 12.928], [3.975, 1.503, 14.988], [5.995, 2.9, 14.881], [5.999, 4.384, 12.928], [3.992, 5.785, 8.955], [3.987, 7.218, 10.934], [6.0, 8.628, 10.983], [6.028, 10.067, 8.992], [3.997, 5.779, 12.91], [4.01, 7.063, 14.985], [6.008, 8.498, 14.843], [5.995, 10.082, 12.969], [7.834, 0.039, 16.918], [7.927, 1.377, 18.897], [1.842, 2.699, 18.706], [1.977, 4.139, 16.818], [7.977, 0.098, 20.855], [7.938, 1.357, 22.98], [1.907, 2.794, 23.062], [1.969, 4.183, 20.854], [7.971, 5.568, 16.843], [7.938, 6.804, 18.87], [2.003, 7.964, 18.86], [1.99, 9.761, 16.971], [7.852, 5.683, 20.935], [7.934, 6.829, 22.987], [1.915, 8.081, 22.93], [1.921, 9.636, 20.861], [4.193, 11.176, 16.723], [4.049, 1.363, 18.845], [6.135, 2.893, 18.936], [6.023, 4.176, 16.921], [3.975, -0.153, 20.901], [4.043, 1.349, 22.977], [6.079, 2.95, 22.916], [6.06, 4.2, 20.908], [4.027, 5.547, 16.867], [4.064, 6.806, 18.875], [6.009, 8.17, 18.7], [6.037, 9.715, 16.885], [4.172, 5.566, 20.862], [4.047, 6.837, 22.975], [6.075, 8.254, 23.052], [6.046, 9.654, 20.854], [7.845, -0.076, 25.003], [7.924, 1.375, 26.881], [1.831, 2.734, 26.726], [1.949, 4.2, 24.918], [7.972, 0.04, 28.826], [7.947, 1.324, 30.996], [1.871, 2.857, 31.127], [1.949, 4.179, 28.889], [7.971, 5.504, 24.939], [7.934, 6.822, 26.884], [1.991, 7.992, 26.923], [1.964, 9.67, 24.956], [7.849, 5.69, 28.964], [7.96, 6.926, 31.038], [1.899, 8.332, 31.205], [1.913, 9.612, 28.941], [4.195, 10.98, 24.948], [4.031, 1.361, 26.912], [6.128, 2.903, 26.908], [6.036, 4.182, 24.931], [3.969, -0.2, 28.955], [4.012, 1.389, 30.98], [6.084, 3.015, 30.933], [6.05, 4.207, 28.883], [4.01, 5.412, 24.99], [4.05, 6.815, 26.881], [6.005, 8.169, 26.739], [6.078, 9.649, 24.925], [4.146, 5.568, 28.889], [4.013, 6.964, 30.984], [6.079, 8.371, 31.187], [6.039, 9.624, 28.882]]}, "run_times": ["r²SCAN+rVV10 relaxation of a strained layer in VASP, 2 runs (32 atoms): 2,085 to 3,329 s each on 16 vCPUs (AMD EPYC).", "r²SCAN and HSE06 levels of a strained layer in VASP, 2 runs (32 atoms): 1,885 to 5,006 s each on 16 vCPUs (AMD EPYC).", "r²SCAN levels of a strained layer, without and with spin–orbit coupling, in VASP, 2 runs (32 atoms): 525 to 1,039 s each on 16 vCPUs (AMD EPYC).", "r²SCAN relaxation of the superlattice in VASP, 2 runs (128 atoms): 1,749 to 4,713 s each on 60 vCPUs (AMD EPYC)."]}